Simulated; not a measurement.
{"what": "the O 1s, Ti 2p and Ta 4f XPS lines at a defect", "defect": "interstitial O", "place": "1.8 Å from the electrode's outer plane at interface 1", "stack": "amorphous Ta₂O₅ between TiN(001) electrodes with 5.2 more O per nm²", "series": ["XPS lines: Interstitial O, in a stack of amorphous Ta₂O₅ between TiN(001) electrodes with 5.2 more O per nm², by its depth", "XPS lines: Interstitial O at the interface, for amorphous Ta₂O₅ between electrodes, by the electrode", "XPS lines: Interstitials at interface 1, in a stack of amorphous Ta₂O₅ between TiN(001) electrodes with 5.2 more O per nm², by the element"], "model": "The clean cell has 282 atoms and an area of 116 Å², with sides of 10.8 and 10.8 Å. It repeats the electrode and the oxide with no vacuum, so it's a shorted capacitor with two interfaces, whose outer planes of metal are 21.3 Å apart. The electrode is 5 atomic planes of rock-salt TiN(001). It has r²SCAN's lattice. The oxide has 6 O atoms beyond its formula for each interface. So thin a glass lies partly in layers along the electrodes. The learned potential PET-MAD melted the oxide and cooled it over 19 ps to its bulk's density, with springs that kept the electrode whole and the layers from mixing. r²SCAN took the lowest of 3 such stacks, tried 28 local disturbances on it (none of the last round lowered it by over 0.06 eV), and relaxed its atoms and period. It is one model, and a real interface has many structures. A barrier comes from a straight line through the oxide's inner potentials, extended towards the metal, though in a glass they can bend. ", "method": "XPS binding energies by ΔSCF in VASP 6.6.1, with plane waves to 420 eV and PAW potentials, in the meta-GGA r²SCAN, the meta-GGA LAK and the GGA PBEsol, each self-consistent. A binding energy is the total energy with one core electron taken from one atom, less the ground state's, with the atoms held. The valence electrons relax about the hole. The hole is spherical and has no spin, and the other core electrons are frozen, so there are no multiplets, spin–orbit splittings, satellites or widths. The structures were relaxed beforehand in our DFT code's r²SCAN. The runs have the one k-point (¼, ¼, 0), 0.2 eV of Gaussian smearing and no spin. The electron goes to the Fermi level, so the cell stays neutral. The hole's periodic images are removed by this study's own model of a Gaussian charge between grounded plates, with the oxide's calculated optical permittivity. The metal's electrons screen the hole, partly on its own atom, whose gain is counted in the bands within about 1 eV of the Fermi level. Holes are made only in the metal and within about 5.5 Å of it, since in so small a cell a further one and its images can pull the oxide's conduction band down to the Fermi level. The defect has the lowest form that a search found near its site, from starts that were built by rule or proposed by learned potentials. It's named as it was built, and its bonds show what it became. Only a few of the added and near atoms have a hole. Most near ones were picked for a bond to an added atom or for the largest change of their potential in our DFT code, so they aren't typical. The Fermi level sets its charge. Its own images are removed by that model too, with the static permittivity and a charge that is fitted to the far atoms' levels. The PAW files are N, O, Ta_sv_GW and Ti_sv. Where mixing didn't settle, a run went on by direct minimisation, and any error from FEXCP is that first try's.", "known_errors": "Against measurements, this study's HSE06 values (r²SCAN's at metals) were off on average by 0.32 eV (28.4%) in 55 shifts of atoms at interfaces or defects (with the right sign in 50 of the 51 of 0.3 eV or more), 0.33 eV (12.1%) in 16 shifts between layers (with the right sign in 16 of the 16 of 0.3 eV or more) and 0.42 eV (42% of a typical shift of 1 eV) in 38 lines counted from another element's or from a metal's Fermi level. Our marks are 25% with nine right signs in ten for each of the first two groups, and 0.5 eV for the third. By those, the first misses. Without GeO₂'s values, whose miss led us to change Ge's PAW file, the first group was 0.29 eV (26.6%) off, and the first misses. 49 more measured values have no calculated one. A measured peak's assignment to a bonding is itself often inferred, and some were measured on another shell, as Ga's and Ge's 3d. Of the shifts in the first two groups, O's 12 were 0.50 eV (32.1%) off. As a test of the frozen core, HSE06's shifts between gas molecules were set against all-electron ΔSCF in PySCF: O 1s was, on average over 15 shifts, 0.02 eV (1%) off; Ti 2p was, in one shift, 0.29 eV (7%) too large; Ta 4f was, in one shift, 0.02 eV (1%) too small. The oxide's binding energies include this model's interface dipole, and are probably too high: against 18 measurements, such stacks' barriers for electrons in our DFT code's HSE06 were 0.8 eV off on average (25%) with oxidised interfaces and 1.3 eV (42%) with stoichiometric ones, mostly too low. In r²SCAN, in two stacks on Ru, a 4 × 4 mesh of k-points lowered the metal's line by 0.12 to 0.13 eV, which can be most of a metal atom's shift, and six of the oxide's by up to 0.06 eV (6% of a shift of 1 eV). In four stacks, twice the area moved eight of the oxide's lines by −0.07 to +0.12 eV. It raised most those whose hole draws part of an electron into the oxide, as happens where the barrier is low. ", "notes": ["With the defect, 7 bonds beyond the defect's own atoms have formed or broken, so the changes include a rearrangement of the stack.", "No value is given where the hole and its periodic images pull an empty level of the oxide down to the Fermi level, and so draw electrons from the metal, which sudden photoemission need not do. That is so in r²SCAN, LAK and PBEsol for Ta149 in the clean stack.", "A hole within 3.5 Å of the metal can take much of an electron from it. Its value is then that of this well-screened state, which lies up to about 1 eV under the poorly screened one, may hold only part of the line's intensity, and doesn't count in a mean line. That is so in r²SCAN, LAK and PBEsol for Ta224 in the clean stack and Ta224 with the defect."], "conventions": "A shift is positive where the binding energy is higher, and counts from a layer's mean line in the clean stack: O 1s and Ta 4f from that of the amorphous Ta₂O₅ and Ti 2p from that of the electrode. A mean line is that of the layer's regular inner atoms, with their mean initial state and the mean screening of up to three of them. In the oxide they are those 3 to 5.5 Å from the metal, which screens them more than it would a thick film, and so unevenly that this zero is uncertain by a few tenths of an eV. A shift's initial-state part is that of the core's Kohn–Sham level in the ground state, and its final-state part is the rest, which comes from how the hole is screened. Each binding energy is calculated as a difference from the same line in a gas, and put on an absolute scale by the measured O 1s at 539.9 eV in H₂O (as given in Huang, J. Chem. Theory Comput., 20, 7990, 2024) and Ti 2p₃/₂ at 465.4 eV in TiCl₄ (as given in Kahk, Faraday Discuss., 236, 364, 2022). A shift uses no measured value. Bader charges are our DFT code's, in r²SCAN, without the hole. Atoms keep their numbers in the clean stack. A depth counts from the plane that divides two layers, which an interface's own atoms can lie on either side of. Added atoms follow the last. A change is an atom's binding energy with the defect, less its own in the clean stack. Places in Å count from the defect's centre, with z across the layers.", "mean_lines_of_the_clean_stack": [{"line": "Ti 2p", "layer": "electrode", "inner_atoms": 13, "of_which_a_hole_counts_in_the_mean": 1, "shift_eV": "the zero", "Ti 2p₃/₂ binding energy from the Fermi level, eV": {"r²SCAN": 455.05, "LAK": 454.92, "PBEsol": 455.5}, "standard_deviation_of_their_initial_state_shifts_in_PBEsol_eV": 0.02}, {"line": "Ta 4f", "layer": "amorphous Ta₂O₅", "inner_atoms": 14, "of_which_a_hole_counts_in_the_mean": 1, "shift_eV": "the zero", "standard_deviation_of_their_initial_state_shifts_in_PBEsol_eV": 0.29, "part of the line that is screening by the other layers, in the continuum model, eV": -0.37}, {"line": "O 1s", "layer": "amorphous Ta₂O₅", "inner_atoms": 31, "of_which_a_hole_counts_in_the_mean": 3, "shift_eV": "the zero", "O 1s binding energy from the Fermi level, eV": {"r²SCAN": 530.4, "LAK": 530.43, "PBEsol": 530.49}, "standard_deviation_of_their_initial_state_shifts_in_PBEsol_eV": 0.34, "part of the line that is screening by the other layers, in the continuum model, eV": -0.33}], "the_same_atoms_in_the_clean_stack": [{"atom": "Ti119", "place": "0.4 Å outside the electrode's outer plane at interface 1", "bonds_angstrom": {"O275": 1.798, "N127": 2.099, "N108": 2.132, "N115": 2.183, "N114": 2.211, "N85": 2.531}, "bader_charge": 2.08, "Ti 2p shift, eV": {"r²SCAN": 1.15, "LAK": 1.21, "PBEsol": 0.99}, "parts_of_PBEsol's_shift_eV": {"initial_state": 0.71, "final_state": 0.28}, "Ti 2p₃/₂ binding energy from the Fermi level, eV": {"r²SCAN": 456.2, "LAK": 456.12, "PBEsol": 456.49}}, {"atom": "Ta224", "place": "3.3 Å into the amorphous Ta₂O₅ from the electrode's outer plane at interface 1", "bonds_angstrom": {"O181": 1.833, "O212": 1.907, "O252": 1.912, "O169": 1.916, "O194": 2.181}, "bader_charge": 2.98, "parts_of_PBEsol's_shift_eV": {"initial_state": 0.06, "final_state": -0.21}, "Ta 4f binding energy from the Fermi level, less that of gaseous TaF₅ from the vacuum, eV": {"r²SCAN": -10.16, "LAK": -10.01, "PBEsol": -10.04}, "its_gain_of_electrons_with_the_hole_in_r²SCAN": 0.39}, {"atom": "O181", "place": "4.0 Å into the amorphous Ta₂O₅ from the electrode's outer plane at interface 1", "bonds_angstrom": {"Ta224": 1.833, "Ta157": 2.024}, "bond_angles_degrees": [139], "bader_charge": -1.17, "O 1s shift, eV": {"r²SCAN": 0.33, "LAK": 0.36, "PBEsol": 0.3}, "parts_of_PBEsol's_shift_eV": {"initial_state": 0.35, "final_state": -0.05}, "O 1s binding energy from the Fermi level, eV": {"r²SCAN": 530.73, "LAK": 530.79, "PBEsol": 530.78}, "its_gain_of_electrons_with_the_hole_in_r²SCAN": 0.0}], "with_the_defect": [{"place": "1.8 Å into the amorphous Ta₂O₅ from the electrode's outer plane at interface 1", "new_bonds_angstrom": {"Ti117–O252": 1.89, "Ti118–O283": 1.95, "Ti119–O234": 2.17, "Ti119–O283": 1.82, "Ta157–O275": 2.27, "O164–Ta237": 2.66, "Ta224–O283": 2.18}, "broken_bonds_angstrom": {"N85–Ti119": 3.32, "N115–Ti119": 2.78, "Ti119–N127": 2.94}, "atoms_with_a_hole": [{"atom": "O283", "which": "added", "place": "1.8 Å into the amorphous Ta₂O₅ from the electrode's outer plane at interface 1", "bonds_angstrom": {"Ti119": 1.816, "Ti118": 1.947, "Ta224": 2.183}, "bond_angles_degrees": [94, 102, 141], "bader_charge": -1.11, "O 1s shift, eV": {"r²SCAN": -0.53, "LAK": -0.59, "PBEsol": -0.46}, "parts_of_PBEsol's_shift_eV": {"initial_state": 0.25, "final_state": -0.71}, "O 1s binding energy from the Fermi level, eV": {"r²SCAN": 529.87, "LAK": 529.84, "PBEsol": 530.02}, "its_gain_of_electrons_with_the_hole_in_r²SCAN": 0.0}, {"atom": "Ti119", "which": "bonded to the added O", "place": "1.0 Å outside the electrode's outer plane at interface 1", "bonds_angstrom": {"O283": 1.816, "O275": 1.916, "N114": 2.087, "O234": 2.172, "N108": 2.213}, "bader_charge": 2.17, "Ti 2p shift, eV": {"r²SCAN": 1.44, "LAK": 1.48, "PBEsol": 1.25}, "parts_of_PBEsol's_shift_eV": {"initial_state": 1.31, "final_state": -0.06}, "Ti 2p₃/₂ binding energy from the Fermi level, eV": {"r²SCAN": 456.49, "LAK": 456.4, "PBEsol": 456.75}, "change_eV": {"r²SCAN": 0.29, "LAK": 0.28, "PBEsol": 0.26}, "parts_of_PBEsol's_change_eV": {"initial_state": 0.59, "final_state": -0.33}}, {"atom": "Ta224", "which": "bonded to the added O", "place": "3.2 Å into the amorphous Ta₂O₅ from the electrode's outer plane at interface 1", "bonds_angstrom": {"O169": 1.874, "O181": 1.88, "O212": 1.957, "O252": 2.007, "O194": 2.11, "O283": 2.183}, "bader_charge": 3.03, "parts_of_PBEsol's_shift_eV": {"initial_state": 0.09, "final_state": -0.27}, "Ta 4f binding energy from the Fermi level, less that of gaseous TaF₅ from the vacuum, eV": {"r²SCAN": -10.17, "LAK": -10.02, "PBEsol": -10.06}, "its_gain_of_electrons_with_the_hole_in_r²SCAN": 0.37, "change_eV": {"r²SCAN": -0.01, "LAK": 0.0, "PBEsol": -0.03}, "parts_of_PBEsol's_change_eV": {"initial_state": 0.03, "final_state": -0.06}}, {"atom": "O181", "which": "2.5 Å from the defect's centre", "place": "4.1 Å into the amorphous Ta₂O₅ from the electrode's outer plane at interface 1", "bonds_angstrom": {"Ta224": 1.88, "Ta157": 1.968}, "bond_angles_degrees": [138], "bader_charge": -1.17, "O 1s shift, eV": {"r²SCAN": -0.21, "LAK": -0.21, "PBEsol": -0.22}, "parts_of_PBEsol's_shift_eV": {"initial_state": -0.07}, "O 1s binding energy from the Fermi level, eV": {"r²SCAN": 530.19, "LAK": 530.22, "PBEsol": 530.27}, "its_gain_of_electrons_with_the_hole_in_r²SCAN": 0.0, "change_eV": {"r²SCAN": -0.54, "LAK": -0.57, "PBEsol": -0.51}, "parts_of_PBEsol's_change_eV": {"initial_state": -0.42, "final_state": -0.09}}], "near_atoms_angstrom": {"O283": [0.0, 0.0, 0.0], "Ti119": [-1.45, 0.75, -0.79], "Ti118": [0.79, -0.58, -1.68], "Ta224": [0.55, -1.62, 1.35], "O252": [1.81, -1.47, -0.21], "O275": [-1.87, 1.4, 0.97], "N108": [0.22, 1.56, -1.98], "O181": [-0.87, -0.79, 2.25], "N114": [-1.34, -0.94, -2.0], "O212": [-0.58, -2.69, 0.16], "O136": [2.24, 1.85, 0.09], "O234": [-2.81, -0.74, 0.03], "O194": [2.17, -0.45, 2.04], "O269": [0.56, 1.9, 2.43], "Ta228": [2.33, 1.51, 1.87], "Ta157": [-2.79, -0.45, 1.94], "N107": [2.73, -0.06, -2.06]}, "PBEsol's initial-state changes of the near atoms' lines, with no hole, eV": {"Ti119 2p": 0.59, "Ti118 2p": 0.16, "Ta224 4f": 0.03, "O252 1s": 0.17, "O275 1s": 0.1, "N108 1s": -0.17, "O181 1s": -0.42, "N114 1s": -0.14, "O212 1s": -0.07, "O136 1s": 0.02, "O234 1s": 0.2, "O194 1s": -0.09, "O269 1s": -0.08, "Ta228 4f": -0.08, "Ta157 4f": 0.2}}], "agreement_of_the_functionals_on_the_changes": {"margin": 0.1, "all methods": {"on_each_atom's_sign": {"agree": 2, "disagree": 0, "too_close_to_tell": 1}, "on_each_pair's_order": {"agree": 3, "disagree": 0}}, "LAK against r²SCAN": {"on_each_atom's_sign": {"agree": 2, "disagree": 0, "too_close_to_tell": 1}, "on_each_pair's_order": {"agree": 3, "disagree": 0}, "mean_difference": -0.01, "mean_absolute_difference_as_percent_of_the_mean_size": 6.0, "mean_absolute_difference_in_changes_between_atoms_as_percent_of_their_mean_size": 4.8}, "PBEsol against r²SCAN": {"on_each_atom's_sign": {"agree": 2, "disagree": 0, "too_close_to_tell": 1}, "on_each_pair's_order": {"agree": 3, "disagree": 0}, "mean_difference": -0.00667, "mean_absolute_difference_as_percent_of_the_mean_size": 9.5, "mean_absolute_difference_in_changes_between_atoms_as_percent_of_their_mean_size": 7.2}}, "median minutes for one hole on 32 CPUs, with each functional starting from the last one's orbitals": {"PBEsol": 14.6, "r²SCAN": 14.1, "LAK": 13.3}, "run_times": ["single points of the ground state in VASP, in PBEsol, then r²SCAN, then LAK, 2 runs (282 to 283 atoms): 2,340 to 2,646 s each on 32 vCPUs (AMD EPYC, Intel Xeon).", "single points with a core hole in VASP, in PBEsol, then r²SCAN, then LAK, 12 runs (282 to 283 atoms): 1,241 to 4,263 s each on 32 vCPUs (AMD EPYC, Intel Xeon)."]}